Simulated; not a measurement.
{"formula": "C4H9B5La2O15", "space_group": "Cc", "property": "refractive index and optical absorption", "method": {"name": "r²SCAN+rVV10 by independent particles, moved to HSE06's gap, without excitons, local fields, phonons or spin–orbit coupling", "program": "dft", "known_error": "In our tests on 54 crystals with direct gaps over 1.2 eV, it missed the refractive index measured below the gap by 3% on average, while Abbe numbers were about a quarter too high, and absorption near the edge was often only half the measured."}, "notes": ["r²SCAN+rVV10 misplaces the f levels of La, so the transitions from or to them are unreliable.", "The onsets share the error of HSE06's gap. In our tests on 19 crystals other than halides to which it gave over 6 eV, HSE06 missed the measured gap, mostly an edge of absorption, by 0.65 eV on average, and was usually too narrow.", "The remaining notes are on the crystal's structure and ground state.", "The gap in r²SCAN+rVV10 is typically 20 to 30% too narrow, by our tests."], "values": {"refractive_index_at_long_wavelengths": 1.63, "electronic_permittivity": 2.67, "refractive_index_at_589_nm": 1.65, "refractive_index_at_589_nm_by_polarisation": {"at 32° from a": 1.64, "along b": 1.65, "at 33° from c": 1.65}, "birefringence_at_long_wavelengths": 0.011, "birefringence_at_589_nm": 0.012, "abbe_number": 66, "onset_of_direct_absorption_at_1_per_μm_eV": 6.64, "onset_above_band_gap_eV": 0.07, "onset_of_direct_absorption_at_10_per_μm_eV": 7.23, "direct_absorption_at_589_nm_per_μm": 0, "efficiency_of_an_ideal_solar_cell_0.5_μm_thick_by_direct_absorption_percent": 0.0}, "structure": {"cell": {"a": 10.65, "b": 19.96, "c": 6.47, "beta": 90.55}, "sites": [["La", "4a", 0.0101, 0.0686, 0.0017], ["La", "4a", 0.2372, 0.2667, 0.3321], ["H", "4a", 0.0862, 0.4212, 0.0931], ["H", "4a", 0.148, 0.5009, 0.0214], ["H", "4a", 0.2036, 0.4273, 0.9012], ["H", "4a", 0.2785, 0.051, 0.4773], ["H", "4a", 0.3127, 0.0629, 0.7031], ["H", "4a", 0.3915, 0.1493, 0.5212], ["H", "4a", 0.4648, 0.1692, 1.0671], ["H", "4a", 0.4724, 0.0901, 0.9344], ["H", "4a", 0.4629, 0.0932, 0.2074], ["B", "4a", -0.0004, 0.2584, 0.037], ["B", "4a", 0.0057, 0.1938, 0.6954], ["B", "4a", 0.0297, 0.0966, 0.4577], ["B", "4a", 0.1783, 0.2725, 0.8004], ["B", "4a", 0.4112, 0.2999, 0.8469], ["C", "4a", 0.17, 0.4482, 0.0471], ["C", "4a", 0.2741, 0.4419, 0.2029], ["C", "4a", 0.292, 0.1145, 0.0538], ["C", "4a", 0.4327, 0.1175, 0.0638], ["O", "4a", 0.0032, 0.2458, 0.2559], ["O", "4a", 0.0462, 0.1241, 0.6523], ["O", "4a", 0.0818, 0.0392, 0.3931], ["O", "4a", 0.1129, 0.238, 0.6511], ["O", "4a", 0.1282, 0.2849, 0.9892], ["O", "4a", 0.2419, 0.0684, 0.9475], ["O", "4a", 0.2238, 0.1557, 0.1513], ["O", "4a", 0.2722, 0.3957, 0.3379], ["O", "4a", 0.2912, 0.295, 0.7355], ["O", "4a", 0.3465, 0.068, 0.5637], ["O", "4a", 0.3649, 0.483, 0.1984], ["O", "4a", 0.3983, 0.2875, 0.0673], ["O", "4a", 0.4019, 0.1954, 0.4681], ["O", "4a", 0.4541, 0.3697, 0.817], ["O", "4a", 0.4741, 0.3033, 0.4142]], "relaxed_in": "r²SCAN+rVV10", "starting_structure": "a calculated one from the Materials Project"}, "ground_state": {"method": "r²SCAN+rVV10", "program": "dft", "energy_above_hull_meV_per_atom": 41, "magnetic_order": "none"}, "notes_on_the_results": {"notes": ["Every transition is moved up by 1.42 eV, which makes the least direct gap 6.64 eV, as in HSE06. The band gap in HSE06 is 6.57 eV, and without phonons nothing is absorbed between the two.", "The transition across r²SCAN+rVV10's least direct gap, at Γ, is forbidden or nearly so: its Kane energy 2|p|²/m is under 0.01 eV. The first transition at that point whose mean Kane energy is 1 eV or more lies 1.28 eV higher.", "Some polarisation reaches 1 per μm at 6.64 eV, and at 6.92 eV all of them do, a spread of 0.28 eV. The first polarisation lies at 18° from a and the last at 32° from a, 14° apart. In between, the strongest absorption falls back to 1.1 per μm, at 6.80 eV.", "Up to 14 eV, the mean ε₂, smoothed by 0.1 eV, has peaks of 1.5 at 8.0 eV and 2.9 at 10.4 eV."]}, "run_times": {"this_property": ["HSE06 single point with band energies (70 atoms, 9 k-points, bands at 7 k-points): 3.0 min on 16 vCPUs (Intel Xeon).", "r²SCAN+rVV10 single point with independent-particle optics (70 atoms, 24 k-points, 12-point k-mesh for the optics, 368 bands, k·p interpolation between the k-points): 77 s on 16 vCPUs (Intel Xeon).", "r²SCAN+rVV10 single point with independent-particle optics (70 atoms, 24 k-points, 1 k-point for the optics, 161 empty bands): 83 s on 16 vCPUs (Intel Xeon).", "Together these used 90 vCPU-minutes."]}}